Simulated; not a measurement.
{"formula": "ZrPtIn2", "space_group": "Cmcm", "property": "relaxed structure and formation energy", "method": {"name": "r²SCAN", "program": "dft", "known_error": "On alloys and other crystals with few anions or none in our tests, it missed measured formation enthalpies by 0.05 eV per atom and volumes by 1.5% on average. Its competing phases and elements may have used any of our builds. Put on one zero, their energies agreed within 0.13 meV per atom in nine of ten, but about one magnetic run in fifty ended in another state."}, "notes": ["The values with spin–orbit coupling rest on a further run, with no atom moved. All the others leave it out.", "The hull is built from a list of measured and predicted phases of these elements, in the same method. Most of those were relaxed by a learned potential and then loosely by DFT, which in a few left the potential's cell as it was.", "In our tests the cohesive energies of 22 transition metals missed by 0.4 eV per atom on average, and a compound carries its elements' errors in proportion.", "The states at the Fermi level are averaged over about 0.1 eV.", "The formation energy is relative to ω-Zr (lower in r²SCAN than its usual form), fcc Pt and tetragonal In.", "Our list of phases has no other structure of this formula, so none was compared."], "values": {"formation_energy_eV_per_atom": -0.599, "energy_above_hull_meV_per_atom": 123, "cohesive_energy_eV_per_atom": 4.64, "band_gap_eV": 0.0, "states_at_fermi_level_per_eV_per_atom": 0.33, "unenhanced_sommerfeld_coefficient_mJ_per_K2_per_mol_of_atoms": 0.77, "density_g_per_cm3": 10.5, "volume_Å3_per_atom": 20.4, "magnetic_order": "none", "formation_energy_with_spin_orbit_eV_per_atom": -0.593, "band_gap_with_spin_orbit_eV": 0.0, "states_at_fermi_level_with_spin_orbit_per_eV_per_atom": 0.34, "dimensions_of_bonding": 3, "is_polar": false, "nearest_neighbours_Å": {"Pt–In": 2.7, "Zr–Pt": 2.99}, "neighbours": {"Zr": "3 Pt (1 at 2.99 and 2 at 3.00 Å) and 10 In (4 at 3.17, 4 at 3.30 and 2 at 3.44 Å)", "Pt": "6 In (2 at 2.70 and 4 at 2.76 Å) and 3 Zr (1 at 2.99 and 2 at 3.00 Å)", "In": "3 Pt (1 at 2.70 and 2 at 2.76 Å), 4 In (1 at 2.81, 1 at 3.02 and 2 at 3.30 Å) and 5 Zr (2 at 3.17, 2 at 3.30 and 1 at 3.44 Å)"}, "lowest_mixture_of_other_formulas": [{"formula": "ZrPtIn", "space_group": "P-62c", "share_of_atoms": 0.562, "formation_energy_eV_per_atom": -0.932, "structure_is_by_analogy": true}, {"formula": "ZrIn3", "space_group": "I4/mmm", "share_of_atoms": 0.25, "formation_energy_eV_per_atom": -0.335, "structure_is_from": "the Materials Project"}, {"formula": "PtIn2", "space_group": "Fm-3m", "share_of_atoms": 0.188, "formation_energy_eV_per_atom": -0.608, "structure_is_from": "the Materials Project"}], "energy_above_that_mixture_meV_per_atom": 123}, "structure": {"cell": {"a": 4.216, "b": 10.259, "c": 7.549}, "sites": [["Zr", "4c", 0, 0.0667, 0.25], ["Pt", "4c", 0, 0.7754, 0.25], ["In", "8f", 0, 0.3679, 0.0502]], "relaxed_in": "r²SCAN", "before_relaxation": {"source": "a guess, made by putting other elements into a known structure and scaling its cell", "space_group": "Cmcm", "cell": {"a": 4.562, "b": 10.562, "c": 6.848}, "sites": [["Zr", "4c", 0, 0.0814, 0.25], ["Pt", "4c", 0, 0.7951, 0.25], ["In", "8f", 0, 0.3752, 0.0483]]}}, "notes_on_the_results": {"notes": ["DFT reaches this structure both by itself and after a learned potential has taken the relaxation's first steps. No distortion of lower symmetry was looked for, except any that an order of spins or orbitals brings, so the crystal may be unstable against one.", "No lower state came from starting with parallel or opposed spins."]}, "run_times": {"relaxation_and_ground_state": ["The learned potential PET-MAD, first guess at the structure, which DFT may not use (8 atoms): 12 s on 4 vCPUs (AMD EPYC).", "r²SCAN single point, 9 runs (8 atoms): from 11 s (300 k-points, light settings) to 28 s (72 k-points, spin-polarised) on 4 vCPUs (Intel Xeon), summing to 3.2 min.", "r²SCAN single point, 4 runs (16 atoms, spin-polarised, light settings): from 13 s (120 k-points) to 35 s (150 k-points) on 16 vCPUs (Intel Xeon), summing to 92 s.", "r²SCAN relaxation, 4 runs (8 atoms): from 11 s (96 k-points, spin-polarised, 6 steps) to 19 s (540 k-points, 4 steps) on 16 vCPUs (Intel Xeon), summing to 57 s.", "r²SCAN relaxation (8 atoms, 120 k-points, 4 steps): 15 s on 4 vCPUs (Intel Xeon).", "r²SCAN single point with band energies (8 atoms, 288 k-points, bands at 244 k-points): 19 s on 16 vCPUs (Intel Xeon).", "r²SCAN single point with density of states (8 atoms, 108 k-points, 864-point k-mesh for the density of states): 31 s on 4 vCPUs (Intel Xeon).", "r²SCAN+SOC single point with density of states (8 atoms, 108 k-points, 864-point k-mesh for the density of states): 25 s on 16 vCPUs (Intel Xeon).", "Together these used 68 vCPU-minutes."]}}